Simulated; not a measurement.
{"material": "amorphous Ti₅₈Nb₁₉Al₁₄La₉ oxide", "family": "amorphous high-κ oxides", "design": {"base": "Ti", "second": "Nb", "second_percent": 19, "third": "Al", "third_percent": 14, "fourth": "La", "fourth_percent": 9, "nitrogen": 0}, "nominal_atomic_percent": {"Al": 4.7, "La": 3.02, "Nb": 6.38, "O": 66.44, "Ti": 19.46}, "method": "One cell of this glass, which learned potentials quenched from the melt and DFT then relaxed. One cell's values scatter about the glass's. Springs kept the hot anions from pairing. So fast a quench leaves more disorder than a real glass has, and the composition may really crystallise or unmix. VASP then calculated the cells in r²SCAN+rVV10 at one k-point, without spin. A cell counts as relaxed if no force is over 0.15 eV/Å. A learned potential proposes how the ions follow a strain or a field, and directions in which it slides are pinned. That can leave one cell's modulus a fifth too high. The moduli are Voigt's averages, an upper bound. Neighbours are counted within 1.32 times the cation's usual distance to its three nearest anions, and their means are over the cations. The mean bond length averages each kind of bond's median. The formation energy is from the elements' crystals and molecules, whose runs had their own cutoff and k-meshes, with no correction. The electrons' responses are plain r²SCAN's. The spectrum is of independent electrons on a finer mesh, with the empty bands raised by HSE06's shift. Tauc's line is fitted where α is 30,000 to 200,000 per cm, and no gap is given where it ends well below the cells' lowest transitions. The index is at 633 nm, from ε∞ in a finite field, with that spectrum's dispersion.", "check_against_measurements": {"summary": "Against measurements on dense films and bulk glasses of oxides and oxynitrides, this method's mean error, and its root-mean-square error in a change, were: density 1% low and 5% (45 cases); Young's modulus 18% low and 21% (29 cases); index 1% high and 3% (34 cases); dielectric constant κ 3% low and 37% (76 cases); Tauc gap 13% low and 23% (31 cases, and 1 with no value). Over amorphous materials of all sorts, they were 1% high and 2% for 50 bond lengths, and 1% high and 13% for 53 coordination numbers. No formation energy or thermal conductivity was compared.", "properties": {"density": {"bar": "met", "least_change_taken_as_resolved": "12%"}, "Young's modulus": {"bar": "missed, with an error in a change of 21% (23% among films), against a bar of 11% and 64% for predicting no change", "least_change_taken_as_resolved": "26%"}, "refractive index": {"bar": "missed, with an error in a change of 4.1% among films, against a bar of 3.5% and 19% for predicting no change", "least_change_taken_as_resolved": "7%"}, "dielectric constant κ": {"bar": "missed, with an error in a change of 37% (45% among films), against a bar of 15% and 90% for predicting no change", "least_change_taken_as_resolved": "57%"}, "Tauc gap": {"bar": "missed, with an error in a change of 23%, against a bar of 9% and 39% for predicting no change", "least_change_taken_as_resolved": "26%"}, "mean bond length": {"bar": "missed, with an error in a change of 2.7% among films, against a bar of 2% and 22% for predicting no change", "least_change_taken_as_resolved": "4%"}, "mean coordination number": {"bar": "missed, with an error in a change of 13% (15% among films), against a bar of 10% and 69% for predicting no change", "least_change_taken_as_resolved": "17%"}}}, "atoms_in_the_cell": {"Al": 5, "La": 3, "Nb": 6, "O": 65, "Ti": 19}, "density_g_per_cm3": 4.592, "youngs_modulus_gpa": 137.764, "mean_coordination": 6.091, "mean_bond_length_angstrom": 2.039, "formation_energy_ev_per_atom": -3.272, "static_dielectric_constant": 26.435, "refractive_index": 2.313, "tauc_gap_ev": 4.151, "bulk_modulus_gpa": 104.031, "shear_modulus_gpa": 53.844, "electronic_dielectric_constant": 5.071, "hse06_gap_between_levels_at_gamma_ev": 4.242, "failures": [], "structure_from_the_learned_potential": {"cubic_cell_side_angstrom": 10.367, "positions_angstrom": {"Al": [[2.033, 2.546, 7.41], [4.072, 0.912, 8.898], [7.676, 5.058, 9.395], [5.264, 4.673, 3.564], [7.108, 2.377, 3.722]], "La": [[0.936, 8.769, 6.869], [9.688, 10.366, 2.054], [4.789, 4.342, 7.443]], "Nb": [[7.314, 6.585, 1.665], [2.498, 9.157, 0.305], [4.347, 1.81, 2.317], [4.278, 8.122, 8.083], [9.544, 7.918, 10.047], [6.469, 9.716, 10.282]], "O": [[8.607, 2.446, 2.741], [9.571, 8.627, 3.862], [4.321, 6.419, 8.625], [9.463, 10.16, 5.791], [7.921, 4.807, 0.94], [6.35, 8.184, 4.047], [4.064, 3.341, 3.529], [7.651, 10.233, 3.35], [8.75, 1.271, 7.895], [0.026, 2.006, 0.566], [3.355, 7.899, 6.387], [0.867, 6.666, 2.817], [8.068, 2.098, 5.322], [6.896, 10.177, 6.245], [0.51, 9.23, 10.239], [1.019, 6.793, 5.257], [9.086, 8.277, 8.228], [4.243, 2.302, 0.411], [4.356, 5.741, 4.773], [8.314, 7.659, 5.845], [2.417, 8.504, 8.722], [2.576, 7.428, 0.796], [4.517, 9.6, 4.657], [3.312, 7.741, 3.627], [2.428, 0.793, 9.877], [9.276, 5.326, 5.212], [5.409, 2.114, 6.327], [5.746, 7.444, 6.599], [5.762, 5.853, 2.329], [2.89, 2.399, 5.816], [1.716, 4.453, 4.651], [0.522, 1.887, 4.302], [6.035, 3.085, 2.086], [3.156, 1.079, 3.887], [5.968, 1.153, 8.941], [7.717, 6.79, 9.967], [9.918, 3.409, 6.549], [0.32, 6.373, 10.16], [1.019, 1.088, 7.028], [7.192, 3.355, 7.364], [3.516, 2.561, 8.411], [6.134, 0.764, 1.177], [7.518, 5.699, 7.66], [6.285, 8.471, 1.38], [6.073, 4.173, 9.554], [8.274, 9.853, 10.259], [8.936, 8.004, 1.447], [9.328, 4.221, 9.229], [4.122, 10.107, 2.084], [4.326, 9.57, 9.78], [1.636, 9.603, 4.89], [2.937, 5.305, 2.393], [2.129, 4.505, 10.231], [6.694, 4.023, 4.503], [0.29, 6.117, 7.628], [8.028, 2.39, 0.01], [3.928, 0.097, 7.251], [6.257, 8.65, 8.62], [0.275, 4.415, 1.803], [1.613, 9.721, 2.028], [1.965, 4.391, 7.332], [2.317, 2.348, 1.989], [8.341, 6.187, 3.11], [5.677, 1.241, 3.783], [0.934, 2.823, 8.877]], "Ti": [[2.104, 2.476, 0.146], [10.017, 1.506, 5.923], [2.114, 2.718, 4.058], [2.707, 9.55, 3.562], [6.188, 2.684, 0.244], [8.038, 9.283, 4.998], [2.448, 6.134, 3.924], [9.206, 3.459, 1.405], [0.787, 4.866, 8.887], [8.104, 3.935, 5.922], [6.937, 1.372, 7.178], [9.806, 6.892, 4.023], [5.858, 9.686, 3.049], [4.215, 0.945, 5.634], [1.582, 5.72, 1.271], [4.748, 7.655, 5.075], [9.474, 2.289, 9.185], [7.496, 7.484, 7.486], [0.557, 5.105, 6.093]]}}, "structure_relaxed_by_dft": {"cubic_cell_side_angstrom": 10.342, "positions_angstrom": {"Al": [[2.017, 2.52, 7.438], [4.054, 0.814, 8.764], [7.654, 5.014, 9.31], [5.26, 4.612, 3.55], [7.096, 2.416, 3.78]], "La": [[0.959, 8.728, 6.853], [9.688, 0.056, 2.071], [4.764, 4.304, 7.369]], "Nb": [[7.22, 6.647, 1.651], [2.493, 9.145, 0.261], [4.367, 1.821, 2.337], [4.325, 8.049, 8.065], [9.505, 7.94, 10.031], [6.437, 9.845, 10.199]], "O": [[8.543, 2.432, 2.709], [9.544, 8.569, 3.822], [4.309, 6.371, 8.631], [9.462, 10.112, 5.756], [7.646, 4.595, 0.921], [6.351, 8.107, 3.986], [4.0, 3.306, 3.605], [7.627, 10.2, 3.334], [8.725, 1.231, 7.84], [10.142, 1.906, 0.538], [3.359, 7.818, 6.36], [0.848, 6.61, 2.808], [8.058, 2.124, 5.343], [6.912, 10.089, 6.206], [0.53, 9.233, 10.153], [1.012, 6.749, 5.242], [9.042, 8.244, 8.2], [4.3, 2.72, 0.556], [4.333, 5.694, 4.761], [8.324, 7.586, 5.77], [2.429, 8.459, 8.692], [2.61, 7.428, 0.823], [4.511, 9.535, 4.621], [3.306, 7.683, 3.604], [2.608, 0.83, 9.956], [9.27, 5.252, 5.171], [5.385, 2.06, 6.305], [5.749, 7.405, 6.571], [5.709, 5.864, 2.328], [2.849, 2.339, 5.832], [1.695, 4.414, 4.651], [0.485, 1.883, 4.353], [6.006, 3.198, 2.355], [3.132, 1.056, 3.85], [5.905, 0.975, 8.776], [7.741, 6.679, 10.02], [9.867, 3.414, 6.664], [0.331, 6.413, 10.13], [0.98, 1.084, 7.098], [7.159, 3.303, 7.428], [3.53, 2.518, 8.423], [6.035, 0.973, 1.105], [7.597, 5.659, 7.584], [6.263, 8.537, 1.354], [5.986, 4.282, 9.452], [8.24, 9.863, 10.2], [8.882, 8.057, 1.438], [9.323, 4.224, 9.297], [4.154, 10.104, 2.08], [4.34, 9.471, 9.709], [1.645, 9.57, 4.863], [2.925, 5.256, 2.383], [2.208, 4.604, 10.165], [6.651, 4.059, 4.64], [0.295, 6.105, 7.616], [7.882, 2.403, 10.184], [3.849, 0.026, 7.161], [6.302, 8.548, 8.644], [0.24, 4.409, 1.659], [1.616, 9.688, 2.004], [1.964, 4.355, 7.319], [2.297, 2.334, 1.946], [8.352, 6.112, 2.978], [5.672, 1.224, 3.798], [0.995, 2.833, 8.962]], "Ti": [[2.401, 2.626, 0.134], [9.947, 1.489, 5.972], [2.092, 2.68, 4.061], [2.703, 9.491, 3.521], [6.288, 3.073, 0.456], [8.043, 9.233, 4.944], [2.436, 6.078, 3.922], [9.162, 3.416, 1.337], [0.792, 4.872, 8.895], [8.067, 3.978, 6.006], [6.922, 1.328, 7.152], [9.742, 6.828, 4.015], [5.854, 9.631, 3.035], [4.19, 0.915, 5.573], [1.597, 5.769, 1.266], [4.715, 7.601, 5.048], [9.466, 2.283, 9.129], [7.504, 7.465, 7.406], [0.568, 5.072, 6.099]]}}, "run_times": ["melt and quench on the learned potential PET-MAD-S 1.6 (with VASP's single points, to correct its pressure), 6 runs (98 to 102 atoms): 5,882 to 6,219 s each on 4 vCPUs (AMD EPYC).", "r²SCAN+rVV10 relaxation in VASP, 6 runs (98 to 102 atoms): 593 to 1,636 s each on 16 vCPUs (AMD EPYC, Intel Xeon).", "r²SCAN response to a field in VASP, 4 runs (98 to 102 atoms): 2,596 to 3,849 s each on 16 vCPUs (AMD EPYC).", "r²SCAN+rVV10 force constants in VASP, 4 runs (98 to 102 atoms): 612 to 1,543 s each on 16 vCPUs (AMD EPYC, Intel Xeon).", "r²SCAN+rVV10 elastic constants in VASP, 6 runs (98 to 102 atoms): 1,511 to 2,052 s each on 16 vCPUs (AMD EPYC).", "HSE06 levels in VASP, 4 runs (98 to 102 atoms): 196 to 506 s each on 16 vCPUs (AMD EPYC, Intel Xeon).", "r²SCAN optical spectrum in VASP, 4 runs (98 to 102 atoms): 778 to 1,117 s each on 16 vCPUs (AMD EPYC)."]}